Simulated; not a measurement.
{"step": "SiBr2N(CH3)2* → N(CH3)2* + SiBr2*", "face": "hexagonal MoSi₂(10-11)", "about": "Part of a network of reactions for the thermal atomic layer deposition of MoSi2 on itself. The slab was cut from the crystal at rev-vdW-DF2's lattice (a = 4.612, c = 6.600 Å), and is 6.8 Å thick, with its lowest 45% of atoms held and Si outermost. In rev-vdW-DF2 it had the lowest surface energy, by only 0.7%, of 24 endings of 6 low-index faces that aren't polar, each in its smallest cell, at chemical potentials midway between those of the film's equilibria with its two neighbouring solids. In rev-vdW-DF2's tests of this slab with Cl, CO and an adatom, a finer k-mesh than the energies' moved an energy of adsorption by up to 0.02 eV (1.5%), a wider cell (where the site was the same) by 0.02 eV (1.3%), and more held layers by 0.03 eV (2.0%), where the percentages are of those energies' mean size. The solid MoSi2 of a cycle's reactions is the usual form, against which this one's static energy is +0.028 eV an atom in rev-vdW-DF2. The film is taken to be this form of the crystal, though it may grow in another, or be amorphous.", "method": "Plane-wave PAW DFT in our DFT code. rev-vdW-DF2 made the structures and vibrations, from starts that learned potentials proposed, and r²SCAN+rVV10, optB88-vdW and RPBE are single points on those structures. optB88-vdW is close kin to rev-vdW-DF2, so their agreement shows little, and RPBE has no dispersion, so it binds large fragments too weakly. A star marks what is adsorbed. Each fragment is alone in its cell on a clean face, where a film that grows is crowded and rough. Energies are electronic, with no zero-point energy unless they say so. The slab is Mo18Si42, with its lowest 27 atoms held, in a cell of 1.07 nm² by 25 Å, with a dipole correction. Its k-mesh is 2×2 shifted for structures and 3×3 for energies, which are extrapolated from a Gaussian smearing of 0.2 eV. Each energy had a search for lower electronic states. rev-vdW-DF2's also tested for a magnet, and the other methods have spin only where it found one. Wavenumbers are with the slab held still, so by the reduced mass the stretch of a bond to one of its atoms is too low, by up to about half where that atom is much the lighter. Reactants and products are each at their lowest found, and apart, from runs that aren't among those timed here. Atoms count as bonded within 1.22 times the sum of their covalent radii plus 0.1 Å, and hollows of different stacking aren't told apart.", "search": "The learned potential PET-MAD began 18 scans and 40 guesses with the bonds half made, and refined the lowest, which it also tried at 24 other places. Another learned potential climbed from 32 copies of the lowest tops. DFT tried 2 of the lowest paths, and a lower one may exist. Moves between sites and conformers are taken to be faster than the step. One calculator jumped between all these structures, which is the likely cause of any warning on its trajectory's energy.", "known_errors": ["Against 15 barriers of small molecules on Ru, Rh, Ir and NiAl, derived from measurements (three are those of functionals that match molecular beams, one of them RPBE), the mean absolute error was 0.41 eV (46% of the mean size) in rev-vdW-DF2, 0.50 (55%) in r²SCAN+rVV10, 0.35 (39%) in optB88-vdW and 0.16 (18%) in RPBE. On average rev-vdW-DF2 put the 7 from the gas 0.56 eV (77%) too low, the 5 splittings on the surface 0.29 eV (31%) too low and the 3 recombinations 0.28 eV (22%) too high. In rev-vdW-DF2, 29 differences between them of over 0.2 eV (0.87 on average) were 58% off, and 86% had the right sign. So rev-vdW-DF2 missed our pass mark (0.2 eV and 25%, with differences under 50% off and 85% right in sign). RPBE met it. Trends between faces are barely tested. No measured case had a halogen, a precursor or a large ligand, or was on Mo or a silicide.", "A random 162 steps were searched again on PET-MAD alone, about three times as hard and from another seed. In rev-vdW-DF2 its top was over 0.1 eV lower (about 14% of a typical barrier) in 24, and that much higher in 11. Only 10 of the lower ones were converged saddles that lead to the products, and those were at most 0.5 eV lower.", "As a test of the program alone, VASP made r²SCAN+rVV10 single points on the same structures for 1099 steps of smaller fragments without spin. Its barriers differed from our DFT code's by a mean 0.004 eV (0.6% of their mean size), and by at most 0.03."], "outcome": "The top is a saddle that was converged on DFT's forces, with a negative curvature along its mode. DFT relaxations from its two sides gave the structures before and after it. Those could stop at 0.05 eV/Å, so either may be a shelf and no true minimum.", "top_above_the_reactants_eV": {"rev-vdW-DF2": 0.44, "r²SCAN+rVV10": 0.49, "optB88-vdW": 0.4, "RPBE": 0.42, "range": "0.09 eV, 21% of their mean size (0.09 eV without RPBE)"}, "reaction_energy_eV": {"rev-vdW-DF2": -0.24, "r²SCAN+rVV10": -0.29, "optB88-vdW": -0.23, "RPBE": -0.38, "range": "0.15 eV, 53% of their mean size (0.06 eV without RPBE)", "signs": "agree"}, "rates": {"about": "By transition-state theory, at kT/h over the highest in free energy of the top and the two sides, with no tunnelling, diffusion or count of equivalent paths. Where two fragments meet, a constant is per site, and is to be multiplied by both coverages. The adsorbate's atoms vibrate harmonically on a rigid slab, with imaginary modes and those under 50 cm⁻¹ raised to that, which understates the entropy of what is loosely bound.", "°C": [200, 300, 400], "forward": {"rev-vdW-DF2_zero_point_change_to_the_top_eV": -0.05, "rev-vdW-DF2_prefactor_over_the_top_at_300_°C_per_s": "1.4e+13", "log10_rate_constant_per_s": {"rev-vdW-DF2": [8.9, 9.7, 10.3], "r²SCAN+rVV10": [8.5, 9.3, 9.9], "optB88-vdW": [9.4, 10.1, 10.6], "RPBE": [9.1, 9.9, 10.4], "range": [0.9, 0.8, 0.7], "range_without_RPBE": [0.9, 0.8, 0.7]}}, "backward": {"rev-vdW-DF2_zero_point_change_to_the_top_eV": -0.02, "rev-vdW-DF2_prefactor_over_the_top_at_300_°C_per_s": "2.4e+12", "log10_rate_constant_per_s": {"rev-vdW-DF2": [5.4, 6.6, 7.5], "r²SCAN+rVV10": [4.4, 5.8, 6.8], "optB88-vdW": [5.9, 7.0, 7.8], "RPBE": [4.1, 5.6, 6.6], "range": [1.8, 1.4, 1.2], "range_without_RPBE": [1.5, 1.2, 1.0]}}}, "in_rev-vdW-DF2": {"apart": {"SiBr2N(CH3)2*": "N to 1 Si; Si to 1 Mo and 1 Si", "SiBr2*": "Si to 1 Mo and 1 Si", "N(CH3)2*": "N to 2 Si"}, "along_the_path": {"before": {"eV_against_the_top_on_the_structures_mesh": -0.45, "parting_N5–Si10_Å": 1.95, "bonded": "N to 1 Si; Si to 1 Mo and 1 Si"}, "top": {"eV_against_the_top_on_the_structures_mesh": 0.0, "parting_N5–Si10_Å": 2.95, "bonded": "N to 1 Si; Si to 1 Mo and 1 Si"}, "after": {"eV_against_the_top_on_the_structures_mesh": -0.01, "parting_N5–Si10_Å": 3.25, "bonded": "N to 1 Si; Si to 1 Mo and 1 Si"}}, "at_the_top": {"bonds_to_the_slab_Å": {"N5–Si(s)": [1.81], "Si10–Mo(s)": [2.46], "Si10–Si(s)": [2.51]}, "own_bonds_Å": {"C1–N5": 1.46, "N5–C6": 1.47, "Si10–Br11": 2.31, "Si10–Br12": 2.26}, "bader_charge_e": -0.82, "bader_charges_e": {"C1": 0.32, "N5": -1.37, "C6": 0.3, "Si10": 1.1, "Br11": -0.6, "Br12": -0.64}, "work_function_eV": {"clean": 5.07, "with_it": 4.78}, "d_band_centre_of_the_bonded_atoms_when_clean_eV": -0.1, "largest_move_of_a_slab_atom_Å": 0.4, "wavenumbers_cm-1": "15 31 46 65 87 92 136 141 152 158 201 259 268 319 355 372 427 528 921 1023 1060 1100 1110 1204 1381 1404 1408 1419 1426 1443 2857 2862 2938 2942 3014 3019", "structure_Å": "C1 0.00 0.00 2.39; H2 1.11 -0.09 2.35; H3 -0.28 0.27 3.43; H4 -0.44 -0.98 2.18; N5 -0.50 1.04 1.49; C6 -0.01 2.32 2.01; H7 1.09 2.28 2.18; H8 -0.21 3.15 1.32; H9 -0.50 2.54 2.97; Si10 -3.42 0.81 1.19; Br11 -3.18 -1.21 2.29; Br12 -3.75 2.17 2.96; Si(s) -0.75 0.78 -0.29; Mo(s) -3.14 1.50 -1.16; Si(s) -5.55 0.07 0.08"}}, "doubts": ["Some of these results are doubtful; see the notes after them."], "notes_on_the_results": {"doubts": ["On a rigid slab the saddle has no imaginary mode, so its lowest one is left out of the rates."]}, "run_times": ["a search for a fragment's poses with the learned potential PET-MAD (72 atoms): 597 s on 16 vCPUs (AMD EPYC).", "a search for a step's saddles with the learned potential PET-MAD (72 atoms): 533 s on 16 vCPUs (Intel Xeon).", "rev-vdW-DF2 search for a saddle and its ends in our DFT code, with the learned potential PET-MAD choosing the steps (72 atoms): 465 s on 16 vCPUs (AMD EPYC).", "rev-vdW-DF2 relaxation of a slab in our DFT code (60 atoms): 35 s on 16 vCPUs (Intel Xeon).", "rev-vdW-DF2 single point on a slab in our DFT code, with a search for lower electronic states, 3 runs (60 to 72 atoms): 21 to 159 s each on 16 vCPUs (AMD EPYC, Intel Xeon).", "r²SCAN+rVV10 single point on a slab in our DFT code, with a search for lower electronic states, 2 runs (60 to 72 atoms): 94 to 162 s each on 16 vCPUs (Intel Xeon).", "optB88-vdW single point on a slab in our DFT code, with a search for lower electronic states, 2 runs (60 to 72 atoms): 32 to 38 s each on 16 vCPUs (AMD EPYC, Intel Xeon).", "RPBE single point on a slab in our DFT code, with a search for lower electronic states, 2 runs (60 to 72 atoms): 33 to 96 s each on 16 vCPUs (Intel Xeon).", "searches for saddles and their ends with a learned potential, and not DFT (72 atoms): 36 s on one shared H100.", "rev-vdW-DF2 force constants of an adsorbate by finite differences in our DFT code, 2 runs (72 atoms): 577 to 758 s each on 16 vCPUs (AMD EPYC, Intel Xeon)."]}